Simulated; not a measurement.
{"formula": "Mn4Ta2O9", "space_group": "Cc", "property": "magnetic ground state among collinear orders", "method": {"name": "r²SCAN+U (U = 1.7 eV on Mn)", "program": "dft", "known_error": "On oxides and halides with a U in our tests, it told rightly whether a magnet has a net moment or is an antiferromagnet in 158 of 184, missed measured ordered moments by 0.3 μB on average, and gave an order to 10 of 11 that really have none. Its competing phases and elements may have used any of our builds. Put on one zero, their energies agreed within 0.13 meV per atom in nine of ten, but about one magnetic run in fifty ended in another state."}, "notes": ["The moments are spins alone, and a site's is that within a sphere whose radius is about 0.4 of its atom's shortest bond.", "A label such as Mn1 counts that element's sites, in the structure's order.", "The values with spin–orbit coupling rest on a further run, with no atom moved and the spins started along c. All the others leave it out.", "In our tests on oxides of divalent Mn or Ni, the gap in r²SCAN with a U was mostly too narrow, by up to 1.8 eV."], "caution": "Some of these results are doubtful; see the notes after them.", "values": {"magnetic_order": "antiferromagnetic", "kind_of_order_is_decided_in_this_method": true, "net_moment_μB_per_formula_unit": 0.0, "site_moments_μB": {"Mn1": [4.15, -4.15], "Mn2": [4.13, -4.13], "Mn3": [4.15, -4.15], "Mn4": [4.17, -4.17], "Ta2": [0.03, -0.03]}, "with_spin_orbit": {"sizes_of_spin_moments_μB": {"Mn": 4.15}}, "without_it_on_the_same_k_points": {"sizes_of_spin_moments_μB": {"Mn": 4.15}}, "list_of_orders": [{"order": "the ground state's order (spins opposed in none of the Mn1–Mn4 pairs at 3.12 Å, all of the Mn1–Mn3 pairs at 3.15 Å and none of the Mn1–Mn2 pairs at 3.18 Å)", "energy_meV_per_magnetic_atom": -30}, {"order": "spins opposed in all of the Mn1–Mn4 pairs at 3.12 Å, none of the Mn1–Mn3 pairs at 3.15 Å and none of the Mn1–Mn2 pairs at 3.18 Å", "energy_meV_per_magnetic_atom": -29}, {"order": "spins opposed in none of the Mn1–Mn4 pairs at 3.12 Å, all of the Mn1–Mn3 pairs at 3.15 Å and all of the Mn1–Mn2 pairs at 3.18 Å", "energy_meV_per_magnetic_atom": -28}, {"order": "parallel spins", "energy_meV_per_magnetic_atom": 0}]}, "structure": {"cell": {"a": 9.92, "b": 5.327, "c": 13.251, "beta": 92.79}, "sites": [["Mn", "4a", 0, -0.0058, 0], ["Mn", "4a", 0.0289, 0.0125, 0.2393], ["Mn", "4a", 0.2041, 0.4998, 0.5748], ["Mn", "4a", 0.372, 0.0146, 0.4094], ["Ta", "4a", 0.1578, 0.4838, 0.8413], ["Ta", "4a", 0.3209, 0.0086, 0.1664], ["O", "4a", 0.0317, 0.2047, 0.8692], ["O", "4a", 0.0776, 0.3527, 0.4581], ["O", "4a", 0.1455, 0.1301, 0.1074], ["O", "4a", 0.204, 0.3015, 0.716], ["O", "4a", 0.2377, 0.1903, 0.2981], ["O", "4a", 0.3024, 0.3596, 0.9237], ["O", "4a", 0.3579, 0.1878, 0.5515], ["O", "4a", 0.4056, 0.3137, 0.1335], ["O", "4a", 0.4686, 0.1135, 0.7604]], "relaxed_in": "r²SCAN+U (U = 1.7 eV on Mn)", "starting_structure": "a calculated one from the Materials Project"}, "ground_state": {"method": "r²SCAN+U", "program": "dft", "energy_above_hull_meV_per_atom": 15}, "notes_on_the_results": {"notes": ["By their coarse meshes of k-points, the list's energies can be several meV off.", "The crystal lies 15 meV per atom above another structure of this formula, one from the Materials Project in space group P-3c1.", "Spins are parallel out to 3.12 Å, and opposed in all of the Mn1–Mn3 pairs at 3.14 Å and in none of the Mn1–Mn2 pairs at 3.17 Å.", "This is the lowest state found from 68 collinear starts. The list's distances and energies, per Mn, are from rougher runs with fewer k-points, on the structure relaxed from parallel spins. With the two compared states relaxed and with the full k-points, this state lies 31 meV per Mn below parallel spins. The list leaves out further states, from −28 up."]}}